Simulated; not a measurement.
{"material": "amorphous SiO₂/largely crystalline HfO₂ with an oxide layer of 50% Be and 50% Ti", "family": "dipole layers between amorphous silica and largely crystalline hafnia", "design": {"dopant": "Ti", "codopant": "Be", "share": 50}, "added_cations_1e14_per_cm2": {"Be": 3.63, "Ti": 3.63}, "method": "Learned potentials made this structure. NEP89 quenched the two films, and PET-MAD relaxed them, and then, with every mass set to 25 u, melted the middle of the stack at 5000 K, held it at 3200 K for 4.5 ps, cooled it to 1400 K in 9 ps and then to 100 K, and relaxed it. r²SCAN at 500 eV (PAW, Γ point, dipole correction) then relaxed it for up to 12 steps, towards 0.12 eV/Å. Atoms tagged 0 stayed where the potentials put them, and those tagged 2 moved as one body. The undoped stacks' and crystalline oxides' values were calculated beforehand in the DFT code, with the same PAW files. A threshold shift is the vacuum step of a blank, which is the same stack with a layer of HfO₂, less this stack's.", "check_against_measurements": "This method missed its check: for six elements, differences between mean shifts were 0.32 V off, where 0.25 was allowed and predicting no change gives 0.44. That supports a large change's direction, and not its size. The other quantities are unchecked. No measured shift was compared for Be. Measured with Ti alone, in other stacks: about +0.25 V for 1 nm of its oxide (Maeng et al., Applied Physics Letters 96, 082905, 2010).", "limits": "There is no silicon channel, gate metal or fixed charge, and the layer was put at the interface by hand. The potentials have no explicit long-range electrostatics. PET-MAD's energies favour large dipoles more than r²SCAN's do, so it probably exaggerates differences between layers. The slab's free faces can set its gap. The melt's height is fixed by an assumed volume for each oxide, which the added thickness mostly repeats.", "note": "This is one small glass. Its step scatters from glass to glass by 0.6 to 1.2 V, depending on the layer, so only the mean of many is a prediction. A state's shares are as the DFT code divides it among the atoms, and another division would give other shares.", "zero_of_the_shifts": "The blank only adds HfO₂ to HfO₂, which should shift nothing, yet its vacuum step lies 0.26 ± 0.05 V from that of the stack with no layer, for an unknown cause. So the zero of these shifts is unsure by about that much, and those from the blank were mostly more negative than the measured ones.", "threshold_shift_of_all_cells_V": {"mean": 0.081, "standard_error": 0.068, "cells": 128, "mean_from_the_stack_with_no_layer": 0.345}, "r2SCAN": {"vacuum_step_hafnia_less_silica_eV": -2.566, "slab_gap_eV": 2.651, "highest_filled_state_shares": {"Si": 0.04, "O": 0.94, "Hf": 0.0, "Be": 0.02, "Ti": 0.0}, "lowest_empty_state_shares": {"Si": 0.0, "O": 0.2, "Hf": 0.03, "Be": 0.0, "Ti": 0.77}, "threshold_shift_V": 1.026, "largest_force_left_eV_per_angstrom": 0.057, "dopants": {"Be": {"effective_coordination_number": 3.12, "oxygen_bond_angstrom": 1.595, "share_of_its_oxygens_on_Si": 0.82, "share_of_its_oxygens_on_Hf": 0.27}, "Ti": {"effective_coordination_number": 4.42, "oxygen_bond_angstrom": 1.883, "share_of_its_oxygens_on_Si": 0.53, "share_of_its_oxygens_on_Hf": 0.4}}, "Si_O_Si_bridges": 37, "oxygens_on_one_Si": 23, "O_O_bonds": 0}, "structure_from_the_learned_potentials": {"cell_angstrom": [10.5, 10.5, 29.0], "elements": "Si O Si O O O O Si Si Si O Si Si O O O O O Si O O O Si Si O O Si O O Si Si O Si O O O O O Si O O Si O O O O O Si Si O O O O Si Si O O O O O O Si Si O O O O Si O Si O O O Hf Hf O Hf Hf O Hf Hf O O O O O O O O O Hf Hf Hf O O O O O O O Hf Hf Hf Hf O O O O Hf O O O Hf O O Hf O O O O O Hf O O O O O Hf O O O O Hf O Hf Hf Hf Hf O O O O O Hf O O Be O O O Be O Ti Be O Ti Ti O O Be O Ti O O", "tags": "11111001000011011001110101010110000100111000010100101100000111001011101122211121121121111122211112121112121211111212221211212212111211111211122111111111111111111111", "positions_angstrom": [[6.434, 6.948, 9.82], [0.8, 5.121, 11.114], [1.312, 3.6, 10.8], [3.331, 1.801, 15.195], [7.238, 0.316, 10.071], [4.228, 0.771, 6.241], [3.615, 0.023, 8.596], [10.164, 5.99, 10.331], [8.544, 1.323, 6.357], [1.654, 8.799, 6.861], [7.317, 7.693, 6.338], [6.32, 3.353, 6.393], [7.561, 4.513, 11.076], [7.047, 3.246, 10.253], [10.498, 6.438, 8.782], [5.818, 2.992, 14.778], [6.45, 5.791, 11.017], [3.289, 8.769, 6.692], [4.272, 9.977, 7.211], [7.033, 8.277, 10.449], [0.093, 2.543, 11.151], [9.338, 5.838, 13.788], [1.027, 1.058, 6.073], [5.672, 2.98, 9.422], [3.034, 5.487, 8.258], [4.739, 2.003, 10.253], [7.544, 6.204, 6.981], [9.891, 7.188, 11.441], [8.376, 9.32, 8.222], [2.533, 1.138, 13.93], [5.418, 4.538, 14.964], [3.107, 3.1, 7.367], [0.102, 6.146, 7.203], [7.594, 2.522, 5.809], [7.888, 10.376, 5.941], [6.967, 8.458, 15.654], [9.104, 5.886, 6.674], [1.35, 9.315, 8.403], [5.4, 8.77, 16.158], [9.842, 0.107, 10.017], [8.845, 5.082, 10.27], [2.081, 4.222, 7.903], [1.308, 1.248, 7.678], [0.946, 4.78, 6.895], [2.177, 1.953, 5.294], [2.658, 3.186, 11.504], [8.712, 1.345, 8.002], [6.845, 9.716, 11.211], [7.343, 9.203, 6.941], [6.665, 4.953, 6.401], [5.429, 7.44, 17.328], [1.139, 9.95, 5.814], [5.27, 9.778, 11.639], [4.055, 5.711, 9.486], [8.544, 0.18, 9.125], [5.803, 9.532, 7.333], [6.145, 2.661, 7.872], [0.892, 7.412, 6.553], [7.179, 6.339, 8.56], [7.831, 4.169, 12.592], [1.37, 3.592, 9.183], [0.228, 0.933, 11.063], [2.012, 0.276, 8.789], [4.918, 3.121, 5.556], [3.605, 5.891, 11.048], [10.025, 1.533, 5.712], [1.723, 0.649, 10.366], [10.119, 7.103, 13.055], [4.987, 4.436, 9.307], [3.613, 2.255, 6.067], [4.9, 7.105, 9.313], [7.727, 9.876, 12.511], [2.132, 9.693, 21.857], [9.138, 8.022, 22.987], [0.399, 5.585, 21.379], [1.979, 7.234, 18.095], [9.141, 2.694, 20.773], [9.23, 2.545, 16.363], [9.148, 4.596, 21.884], [7.517, 7.01, 14.392], [5.742, 7.752, 19.263], [7.389, 6.777, 23.115], [4.266, 2.037, 17.332], [7.71, 1.039, 20.581], [5.636, 1.629, 22.561], [9.33, 0.246, 14.759], [0.175, 9.086, 19.494], [3.892, 8.085, 15.786], [0.398, 3.673, 20.373], [0.812, 9.008, 15.714], [3.879, 0.294, 22.394], [7.38, 0.293, 22.406], [5.636, 8.03, 22.98], [4.131, 9.085, 19.538], [3.91, 3.667, 20.367], [7.311, 1.624, 16.717], [5.373, 10.088, 17.224], [3.891, 9.216, 23.697], [6.762, 5.408, 15.227], [9.139, 1.626, 22.577], [0.418, 0.585, 18.544], [3.59, 6.327, 17.159], [3.973, 0.527, 18.699], [3.899, 5.588, 21.377], [4.158, 6.258, 19.292], [2.138, 1.63, 22.559], [7.397, 9.086, 19.074], [2.127, 7.123, 21.18], [5.417, 1.389, 15.798], [3.74, 1.145, 20.607], [1.163, 1.895, 13.919], [6.197, 7.28, 13.072], [2.135, 2.73, 20.795], [5.649, 4.602, 21.874], [9.166, 1.924, 18.698], [0.378, 0.292, 22.404], [5.629, 7.122, 21.175], [3.888, 6.775, 23.118], [4.372, 4.721, 16.208], [0.384, 9.212, 23.706], [5.795, 1.43, 19.176], [7.528, 0.593, 18.547], [7.378, 9.214, 23.706], [1.876, 6.525, 15.777], [2.148, 4.6, 21.876], [0.389, 6.771, 23.124], [7.38, 3.647, 20.35], [7.404, 5.586, 21.377], [2.175, 2.021, 18.772], [3.677, 7.934, 13.14], [0.604, 1.813, 16.773], [5.637, 9.694, 21.845], [2.429, 2.801, 16.887], [2.187, 10.088, 18.224], [0.412, 5.895, 17.308], [9.072, 7.754, 19.132], [5.636, 2.718, 20.809], [2.135, 8.025, 22.986], [9.34, 2.899, 14.408], [9.322, 10.206, 17.461], [0.426, 1.126, 20.542], [9.141, 7.118, 21.179], [9.132, 9.689, 21.86], [2.134, 8.46, 19.529], [2.543, 9.984, 14.08], [2.095, 4.635, 17.505], [10.192, 1.473, 13.823], [3.625, 1.082, 12.674], [7.404, 6.474, 19.468], [10.218, 0.402, 12.514], [8.914, 4.205, 13.615], [1.152, 7.36, 13.39], [4.297, 9.723, 13.136], [3.703, 2.086, 11.355], [9.713, 4.362, 16.856], [4.634, 6.436, 12.471], [9.607, 9.268, 15.843], [9.498, 7.438, 17.125], [9.249, 8.295, 13.892], [9.041, 10.01, 13.228], [4.615, 5.095, 13.642], [2.159, 8.058, 14.736], [5.232, 10.069, 14.75], [10.461, 6.136, 19.315]]}, "structure_after_r2SCAN": {"cell_angstrom": [10.5, 10.5, 29.0], "elements": "Si O Si O O O O Si Si Si O Si Si O O O O O Si O O O Si Si O O Si O O Si Si O Si O O O O O Si O O Si O O O O O Si Si O O O O Si Si O O O O O O Si Si O O O O Si O Si O O O Hf Hf O Hf Hf O Hf Hf O O O O O O O O O Hf Hf Hf O O O O O O O Hf Hf Hf Hf O O O O Hf O O O Hf O O Hf O O O O O Hf O O O O O Hf O O O O Hf O Hf Hf Hf Hf O O O O O Hf O O Be O O O Be O Ti Be O Ti Ti O O Be O Ti O O", "tags": "11111001000011011001110101010110000100111000010100101100000111001011101122211121121121111122211112121112121211111212221211212212111211111211122111111111111111111111", "positions_angstrom": [[6.456, 6.988, 9.803], [0.796, 5.118, 11.125], [1.325, 3.604, 10.802], [3.601, 1.83, 15.144], [7.261, 0.342, 10.082], [4.228, 0.771, 6.241], [3.615, 0.023, 8.596], [10.192, 6.021, 10.332], [8.544, 1.323, 6.357], [1.654, 8.799, 6.861], [7.317, 7.693, 6.338], [6.32, 3.353, 6.393], [7.566, 4.578, 11.105], [7.046, 3.308, 10.291], [10.498, 6.438, 8.782], [6.062, 3.06, 14.667], [6.43, 5.844, 11.03], [3.289, 8.769, 6.692], [4.272, 9.977, 7.211], [7.134, 8.275, 10.446], [0.102, 2.55, 11.149], [9.496, 5.881, 13.736], [1.027, 1.058, 6.073], [5.695, 3.033, 9.407], [3.034, 5.487, 8.258], [4.742, 2.064, 10.214], [7.544, 6.204, 6.981], [10.0, 7.257, 11.414], [8.376, 9.32, 8.222], [2.748, 1.152, 13.925], [5.566, 4.572, 14.872], [3.107, 3.1, 7.367], [0.102, 6.146, 7.203], [7.594, 2.522, 5.809], [7.888, 10.376, 5.941], [7.23, 8.516, 15.57], [9.104, 5.886, 6.674], [1.35, 9.315, 8.403], [5.664, 8.847, 16.052], [9.85, 0.115, 10.01], [8.836, 5.17, 10.31], [2.081, 4.222, 7.903], [1.308, 1.248, 7.678], [0.946, 4.78, 6.895], [2.177, 1.953, 5.294], [2.666, 3.186, 11.512], [8.712, 1.345, 8.002], [6.936, 9.712, 11.205], [7.343, 9.203, 6.941], [6.665, 4.953, 6.401], [5.718, 7.542, 17.259], [1.139, 9.95, 5.814], [5.344, 9.754, 11.547], [4.078, 5.745, 9.457], [8.544, 0.18, 9.125], [5.803, 9.532, 7.333], [6.145, 2.661, 7.872], [0.892, 7.412, 6.553], [7.179, 6.339, 8.56], [7.863, 4.294, 12.634], [1.377, 3.598, 9.188], [0.26, 0.941, 11.032], [2.012, 0.276, 8.789], [4.918, 3.121, 5.556], [3.646, 5.891, 11.03], [10.025, 1.533, 5.712], [1.746, 0.667, 10.356], [10.28, 7.151, 13.015], [5.051, 4.506, 9.252], [3.613, 2.255, 6.067], [4.914, 7.162, 9.325], [7.808, 9.899, 12.513], [2.582, 9.856, 21.759], [9.588, 8.185, 22.89], [0.849, 5.748, 21.281], [2.38, 7.407, 17.987], [9.594, 2.858, 20.681], [9.622, 2.643, 16.265], [9.598, 4.759, 21.787], [7.67, 7.044, 14.309], [6.146, 7.902, 19.159], [7.839, 6.94, 23.018], [4.713, 2.168, 17.213], [8.136, 1.218, 20.495], [6.086, 1.793, 22.464], [9.527, 0.305, 14.742], [0.607, 9.252, 19.425], [4.18, 8.108, 15.687], [0.848, 3.834, 20.284], [1.065, 9.032, 15.616], [4.329, 0.457, 22.297], [7.83, 0.457, 22.308], [6.086, 8.193, 22.883], [4.553, 9.244, 19.477], [4.368, 3.823, 20.278], [7.679, 1.718, 16.621], [5.661, 10.174, 17.105], [4.341, 9.379, 23.6], [6.821, 5.53, 15.23], [9.589, 1.789, 22.48], [0.856, 0.752, 18.437], [3.903, 6.414, 17.104], [4.394, 0.686, 18.606], [4.349, 5.752, 21.28], [4.551, 6.397, 19.237], [2.588, 1.793, 22.462], [7.782, 9.246, 18.979], [2.577, 7.286, 21.083], [5.774, 1.44, 15.679], [4.194, 1.31, 20.521], [1.347, 1.839, 13.899], [6.298, 7.352, 13.064], [2.592, 2.891, 20.697], [6.099, 4.765, 21.777], [9.584, 2.082, 18.603], [0.828, 0.455, 22.307], [6.079, 7.285, 21.077], [4.338, 6.938, 23.02], [4.458, 4.659, 16.095], [0.834, 9.375, 23.608], [6.223, 1.581, 19.076], [7.96, 0.76, 18.462], [7.828, 9.378, 23.608], [2.169, 6.551, 15.708], [2.598, 4.763, 21.778], [0.839, 6.934, 23.026], [7.833, 3.814, 20.258], [7.854, 5.749, 21.279], [2.647, 2.18, 18.678], [3.801, 7.952, 13.08], [1.028, 2.001, 16.704], [6.088, 9.858, 21.748], [2.894, 3.007, 16.81], [2.607, 10.248, 18.143], [0.756, 5.995, 17.24], [9.486, 7.939, 19.057], [6.093, 2.87, 20.71], [2.585, 8.188, 22.888], [9.56, 2.97, 14.306], [9.731, 10.335, 17.411], [0.87, 1.292, 20.441], [9.592, 7.282, 21.082], [9.582, 9.852, 21.762], [2.556, 8.616, 19.43], [2.783, 9.998, 14.08], [2.414, 4.787, 17.572], [10.373, 1.455, 13.763], [3.789, 1.097, 12.633], [7.832, 6.641, 19.381], [10.318, 0.39, 12.489], [9.068, 4.262, 13.54], [1.315, 7.369, 13.349], [4.478, 9.728, 13.091], [3.738, 2.113, 11.331], [10.066, 4.476, 16.735], [4.757, 6.448, 12.388], [9.881, 9.322, 15.801], [9.835, 7.558, 17.081], [9.434, 8.355, 13.844], [9.156, 10.012, 13.208], [4.749, 5.106, 13.557], [2.412, 8.064, 14.632], [5.49, 10.101, 14.655], [10.881, 6.301, 19.239]]}, "run_times": ["melt and quench of 2 cells with the learned potential PET-MAD, 64 runs (164 atoms): 2,217 to 6,527 s each on 4 vCPUs (AMD EPYC, Intel Xeon).", "r²SCAN relaxation, 128 runs (164 atoms): 104 to 839 s each on 16 vCPUs (AMD EPYC, Intel Xeon).", "HSE06 single point, 4 runs (164 atoms): 380 to 562 s each on 16 vCPUs (AMD EPYC)."]}